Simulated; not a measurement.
{"formula": "Ba2Pd4PtBi3", "space_group": "P-4m2", "property": "relaxed structure and formation energy", "method": {"name": "r²SCAN+rVV10", "program": "dft"}, "notes": ["A learned potential took the relaxation's first steps, and DFT finished it. No distortion of lower symmetry was looked for, except any that an order of spins or orbitals brings, so the crystal may be unstable against one.", "The values with spin–orbit coupling rest on a further run, with no atom moved. All the others leave it out. In our tests on four compounds of Pb, formation energies lay 0.12 eV per atom below measured enthalpies on average without the coupling, and 0.03 below with it.", "The hull is built from a list of measured and predicted phases of these elements, in the same method. Most of those were relaxed by a learned potential and then loosely by DFT, which in a few left the potential's cell as it was.", "In our tests the cohesive energies of 22 transition metals missed by 0.4 eV per atom on average, and a compound carries its elements' errors in proportion.", "Without spin–orbit coupling, which lowers free atoms of Tl, Pb, Bi and Po, the cohesive energy is too high.", "The states at the Fermi level are averaged over about 0.1 eV.", "A label such as Pd1 counts that element's sites, in the structure's order.", "The formation energy is relative to bcc Ba, fcc Pd (ferromagnetic in r²SCAN+rVV10, unlike the real metal; the moments lower that metal by about 10 meV per Pd atom), fcc Pt and rhombohedral Bi.", "Our list of phases has no other structure of this formula, so none was compared."], "values": {"formation_energy_eV_per_atom": -0.591, "energy_above_hull_meV_per_atom": 78, "cohesive_energy_eV_per_atom": 4.19, "band_gap_eV": 0.0, "states_at_fermi_level_per_eV_per_atom": 0.57, "unenhanced_sommerfeld_coefficient_mJ_per_K2_per_mol_of_atoms": 1.34, "density_g_per_cm3": 10.3, "volume_Å3_per_atom": 24.55, "magnetic_order": "none", "formation_energy_with_spin_orbit_eV_per_atom": -0.549, "band_gap_with_spin_orbit_eV": 0.0, "states_at_fermi_level_with_spin_orbit_per_eV_per_atom": 0.62, "dimensions_of_bonding": 3, "is_polar": false, "nearest_neighbours_Å": {"Pd–Bi": 2.73, "Pd–Pt": 2.73, "Ba–Pt": 3.54}, "neighbours": {"Ba": "2 Pt at 3.54 Å, 6 Bi (2 at 3.54 and 4 at 3.65 Å) and 8 Pd (4 at 3.58 and 4 at 3.70 Å) [1 more Bi at 4.24 Å]", "Pd1 and Pd2": "4 Bi at 2.74 Å, 4 Pd at 3.35 Å and 4 Ba at 3.70 Å", "Pd3": "2 Pt at 2.73 Å, 3 Bi at 2.73 Å and 4 Ba at 3.58 Å", "Pt": "4 Pd at 2.73 Å, 4 Bi at 3.35 Å and 4 Ba at 3.54 Å [distorted cuboctahedron]", "Bi1": "4 Pd at 2.73 Å, 4 Pt at 3.35 Å and 4 Ba at 3.54 Å", "Bi2": "5 Pd (1 at 2.73 and 4 at 2.74 Å) and 4 Ba at 3.65 Å [1 more Ba at 4.24 Å]"}, "lowest_mixture_of_other_formulas": [{"formula": "BaPd2Bi2", "space_group": "P2_1/m", "share_of_atoms": 0.7, "formation_energy_eV_per_atom": -0.706, "structure_is_from": "the Materials Project"}, {"formula": "BaPt2", "space_group": "Fd-3m", "share_of_atoms": 0.12, "formation_energy_eV_per_atom": -0.863, "structure_is_from": "the Materials Project"}, {"formula": "Pd5Bi", "space_group": "C2/m", "share_of_atoms": 0.12, "formation_energy_eV_per_atom": -0.207, "structure_is_from": "Alexandria"}, {"formula": "BaPdPt", "space_group": "Imma", "share_of_atoms": 0.06, "formation_energy_eV_per_atom": -0.776, "structure_is_from": "OQMD"}], "energy_above_that_mixture_meV_per_atom": 78}, "structure": {"cell": {"a": 4.732, "c": 10.966}, "sites": [["Ba", "2g", 0, 0.5, 0.2599], ["Pd", "1a", 0, 0, 0], ["Pd", "1b", 0.5, 0.5, 0], ["Pd", "2g", 0, 0.5, 0.6242], ["Pt", "1c", 0.5, 0.5, 0.5], ["Bi", "1d", 0, 0, 0.5], ["Bi", "2g", 0, 0.5, 0.8735]], "relaxed_in": "r²SCAN+rVV10", "before_relaxation": {"source": "a calculated one from the Alexandria database", "space_group": "P-4m2", "cell": {"a": 4.805, "c": 11.101}, "sites": [["Ba", "2g", 0, 0.5, 0.2604], ["Pd", "1a", 0, 0, 0], ["Pd", "1b", 0.5, 0.5, 0], ["Pd", "2g", 0, 0.5, 0.6246], ["Pt", "1c", 0.5, 0.5, 0.5], ["Bi", "1d", 0, 0, 0.5], ["Bi", "2g", 0, 0.5, 0.8747]]}}, "notes_on_the_results": {"notes": ["No lower state came from starting with parallel spins."], "on_the_method": {"known_error": "On compounds with a large volume per atom in our tests, it missed measured formation enthalpies by 0.06 eV per atom and volumes by 1.7% on average. Its competing phases and elements may have used any of our builds. Put on one zero, their energies agreed within 0.13 meV per atom in nine of ten, but about one magnetic run in fifty ended in another state."}}, "run_times": {"relaxation_and_ground_state": ["The learned potential PET-MAD, first guess at the structure, which DFT may not use (10 atoms): 9 s on 4 vCPUs (Intel Xeon).", "r²SCAN+rVV10 single point, 5 runs (10 atoms): from 22 s (128 k-points, light settings) to 59 s (384 k-points) on 4 vCPUs (Intel Xeon), summing to 3.4 min.", "r²SCAN+rVV10 relaxation, 2 runs (10 atoms): 14 s (144 k-points, 4 steps) and 28 s (384 k-points, 6 steps) on 16 vCPUs (Intel Xeon).", "r²SCAN+rVV10 single point with band energies (10 atoms, 196 k-points, bands at 101 k-points): 30 s on 16 vCPUs (Intel Xeon).", "r²SCAN+rVV10 single point with density of states (10 atoms, 72 k-points, 576-point k-mesh for the density of states): 14 s on 16 vCPUs (Intel Xeon).", "r²SCAN+rVV10+SOC single point with density of states (10 atoms, 72 k-points, 576-point k-mesh for the density of states): 50 s on 16 vCPUs (Intel Xeon).", "Together these used 50 vCPU-minutes."]}}